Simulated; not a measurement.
{"formula": "Ag2HgSnSe4", "space_group": "Pmn2_1", "property": "barrier to an atom's migration", "of": {"atom": "Ag", "mechanism": "interstitial", "path": "the easiest"}, "method": {"name": "r²SCAN+rVV10 in a supercell, on paths from nudged elastic bands in the learned potential PET-MAD", "program": "The DFT code, with UPET 0.3.1 and ASE 3.30 for the paths", "known_error": ""}, "notes": ["The barrier is the least energy, above the lowest form of one isolated interstitial, at which the hops that were found join into an endless path. The energy to make the interstitial, its binding to other defects, and zero-point motion are left out.", "The potential's own figures and the hops' lengths come from structures that the learned potential PET-MAD relaxed and DFT didn't. The potential was trained on r²SCAN.", "The search follows a limited number of forms and hops, and can miss a lower path.", "Fixed settings of the search for hops, unless a run says otherwise: BFGS relaxes the defect's forms to 0.015 eV/Å or for 150 steps, whichever comes first. Each hop is first relaxed halfway along, in up to 5 of the roomiest ways past the atoms in between. Only hops that may bear on a barrier, and a few more, get a band, by one of those ways. Another way gets one only if its middle lies below that band's top, so a lower way can be missed. A band starts with 5 to 9 images between its ends, and has springs of 1 eV/Å² and the improved tangent. FIRE moves it to 0.3 eV/Å or for 25 steps, and then, with its top image climbing and looser limits for the others, to 0.04 eV/Å or for 80 steps. A band that passes a resting place is split there. A top image that hasn't settled is then moved on its own, by BFGS. A hop is given up if its ends relax to other places, if over 0.12 eV/Å is left on its top image, or if an atom jumps over 2.2 Å between images. In a larger cell BFGS relaxes each form and saddle to 0.01 eV/Å or for 110 steps, with a saddle kept from moving along its unstable mode, or along its band if none is found. It counts as lost there if its fastest atom's distance to one of its 4 nearest neighbours changes by over 0.3 Å. Any band still running 120 minutes into the search is stopped, and so is any relaxation at 180 minutes.", "Fixed settings of the denser bands in PET-MAD: up to 12 hops that still have no saddle, and may decide the easiest path or the barrier that was asked for, get such bands from two starts, and keep the lower. Those have 7 to 35 images between their ends, whatever number the run has set, and springs of 5 eV/Å². FIRE moves them whole for up to 250 steps, and only then do their top images climb, by BFGS. They are given up 220 minutes into the search, and in this potential the search's other two limits on time are 180 minutes longer than usual.", "Fixed settings of DFT's correction of a hop: it takes up to 10 quasi-Newton steps, which start from the potential's force constants and move no atom over 0.2 Å. They end once the next is predicted to change the energy by under 0.02 eV, or 0.06 after the last that is allowed, and that change is added. A saddle whose first forces reach 0.15 eV/Å (rms) is also tested by a step off it, if any step is left.", "The values leave out spin–orbit coupling.", "The remaining notes are on the crystal's structure and ground state.", "r²SCAN+rVV10 puts Cu's and Ag's filled d levels too high, so such a compound's gap is typically 0.6 to 1.1 eV too narrow, and can close."], "caution": "Some of these results are doubtful; see the notes after them.", "structure": {"cell": {"a": 8.386, "b": 7.45, "c": 7.073}, "sites": [["Ag", "4b", 0.2438, 0.1794, 0], ["Hg", "2a", 0, 0.3518, 0.4695], ["Sn", "2a", 0, 0.6678, 0.9791], ["Se", "2a", 0, 0.3489, 0.8529], ["Se", "2a", 0, 0.6828, 0.3408], ["Se", "4b", 0.2554, 0.1562, 0.3665]], "relaxed_in": "r²SCAN+rVV10", "starting_structure": "a measured one from the Crystallography Open Database"}, "values": {"barrier_eV": 0.19, "path_crosses_the_crystal": "in the ac plane", "hops_calculated_in_DFT": [{"between": "form A and form C", "atoms_move_in_step": false, "atoms_move_by_Å": [3.27, 2.81, 1.11], "saddle_above_the_lowest_form_eV": 0.19}, {"between": "form A and form A", "atoms_move_by_Å": [3.27, 2.77], "saddle_above_the_lowest_form_eV": 0.19}, {"between": "form A and form C", "atoms_move_by_Å": [3.51, 2.19], "saddle_above_the_lowest_form_eV": 0.2}], "energy_above_the_lowest_form_eV": {"form A": 0.0, "form C": 0.15, "form B": 0.18}, "neighbours_of_the_atom_that_moves_farthest": {"at_the_limiting_saddle": "3 Se at 2.64 to 2.71 Å and 1 Hg at 3.16 Å", "nearest_other_atom_there": "Ag at 2.84 Å", "nearest_Se_there_had_they_not_moved": "2.38 to 2.63 Å"}, "by_the_learned_potential_alone": {"barrier_without_size_correction_eV": 0.18, "energies_along_the_limiting_hop_without_size_correction_eV": [0.01, 0.07, 0.14, 0.18, 0.09, 0.13, 0.14, 0.13, 0.08, 0.02], "limiting_hop_bows_by_Å": 0.8}}, "ground_state": {"method": "r²SCAN+rVV10", "program": "dft", "energy_above_hull_meV_per_atom": 14, "magnetic_order": "none"}, "notes_on_the_results": {"notes": ["The supercell has 64 atoms and repeats every 13.3 Å, with the crystal's lattice held. The interstitial is neutral, since the crystal comes out as a metal. If the real one has a gap, its interstitial may be charged, and have another barrier.", "As the potential relaxes it in this supercell, without DFT, the interstitial can rest in several forms. Form A is at (0.00, 0.03, 0.66), with 5 Se at 2.88 to 3.34 Å, 1 Hg at 3.22 Å and 4 Ag at 2.87 to 3.07 Å. Form B, which is 0.14 eV higher, is at (0.14, 0.24, 0.62), with 2 Se at 2.51 Å, 1 Hg at 2.83 Å and 2 Ag at 2.85 to 3.08 Å (1 atom of Hg has moved 1.0 Å). Form C, which is 0.15 eV higher, is a pair of Ag atoms 2.80 Å apart, in place of one on a site of Ag. Form D, which is 0.17 eV higher, is at (0.23, 0.49, 0.24), with 3 Se at 2.70 to 2.78 Å, 2 Hg at 3.08 to 3.15 Å, 2 Sn at 3.18 to 3.23 Å and 2 Ag at 2.87 to 2.93 Å.", "The path passes a resting place that DFT didn't calculate, and that the potential, on a structure that it alone relaxed, puts within 0.09 eV of the lowest form. If DFT had it lower than that form, the barrier would be higher by the difference. For the lowest interstitial and 1 of the other forms, DFT's energy is that of a structure which the potential relaxed and DFT didn't, since DFT's forces on it were already small.", "The barrier isn't corrected for the strain between the defect and its periodic copies, which is often worth 0.1 eV. The potential's correction, from a cell of 256 atoms (20.6 Å), wasn't applied, since not every form and saddle could be followed into that cell.", "In the potential, and before any correction for the cell's size, the limiting hop has a resting place on the way, 0.09 eV below the saddle.", "On the potential's interstitial and saddle, r²SCAN+rVV10 found forces of 0.05 eV/Å (rms). Relaxing the saddle in r²SCAN+rVV10 moved atoms by up to 0.07 Å. That took 1 step for the saddle.", "Of 40 candidate hops, the potential has a finished band for 17. The search dropped 4 of the 40 beforehand, for lying over about 5 eV halfway or for sliding to another resting place. With no correction for the cell's size, it has the limiting hop's top at 0.18 eV. The lowest hops that this calculation left to the potential are one from form C to form B, in which 2 atoms move together, by 1.11 and 1.00 Å, with its top at 0.16 eV; one from form D to form B, of 2.41 Å, at 0.21 eV; one from form C to form D, in which 2 atoms move together, by 2.92 and 1.11 Å, at 0.22 eV. Those with no finished band include one from form D to form B, of 4.60 Å, whose roughly relaxed middle lies at 0.23 eV.", "No barrier is given for all three directions, since the search in the learned potential failed to reach the saddle of a hop that may decide the barrier, and a second search, in PET-OMat, gave no sound path either.", "To the potential this lattice is squeezed, with a mean pressure of 1.0 GPa, which can shift its own values.", "In the supercell the potential has 0.18 eV for the saddle that limits its own easiest path, and on the same structures, with no atom moved, a second potential, PET-OMat, has 0.15 eV."]}, "run_times": {"this_property": ["The learned potential PET-MAD, relaxations and nudged elastic bands for an interstitial's hops, then single points of the smaller cell in PET-OMat (65 atoms, at least 17 paths, minima and saddles relaxed again with 257 atoms): 49 min on 16 vCPUs (AMD EPYC).", "The learned potential PET-MAD, finite-difference Hessian to precondition DFT's steps, 6 runs (65 atoms): 53 to 65 s each on 4 vCPUs (AMD EPYC), summing to 6.2 min.", "r²SCAN+rVV10 single point, 10 runs (65 atoms, 32 k-points): 2.2 to 2.8 min each on 16 vCPUs (AMD EPYC), summing to 24 min.", "Together these used 20 vCPU-hours."]}}